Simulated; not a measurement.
{"title": "CH₄(g) + H* → CH₃* + H₂(g), at a surface Si atom on H-covered 4H-SiC(0001)", "sort": "exchange with a surface group", "process": "epitaxy on 4H-SiC from the vapour, or its doping, pretreatment or contamination", "equation": "CH₄(g) + H* → CH₃* + H₂(g)", "surface": "H-covered 4H-SiC(0001): the face that ends in Si. Each dangling bond bears H. The site is a surface Si atom. In the equation, * marks a group on the surface.", "molecules": ["methane"], "series": [{"series": "exchange with a surface group, as the reaction changes (crystal: 4H-SiC; face: (0001); cover of the other sites: H; at a surface Si atom)", "what_changes": "the reaction", "here": "CH₄(g) + H* → CH₃* + H₂(g)"}, {"series": "exchange with a surface group, as the face changes (reaction: CH₄(g) + H* → CH₃* + H₂(g); crystal: 4H-SiC; cover of the other sites: H)", "what_changes": "the face", "here": "(0001), at a surface Si atom"}], "method": {"slab": "The slab has 8 atomic layers, and was built at the bulk's r²SCAN+rVV10 lattice constants. Its lowest two layers are held, as is the underside's ending of H. The top's reconstruction and cover were chosen, and weren't tested against others. For this record DFT relaxed all but the 36 held atoms of the slab's 120 (Si₄₈C₄₈H₂₄), in a periodic cell of 10.65 by 10.65 Å at 120° (0.98 nm²) that is 27.5 Å high.", "dft": "Plane-wave PAW DFT in our DFT code, with a cutoff of 510 eV (around which the plane waves fade out), a 2×2 mesh of k-points shifted from Γ by 0.5 and 0.5 of a step, Gaussian smearing of 0.02 eV and a dipole correction. Each gas is one molecule in a box, at the same cutoff. Structures were converged on r²SCAN+rVV10's own forces, to 0.03 eV/Å unless a doubt says otherwise, by our optimiser, in which a learned potential only chooses the next point. Each energy is then a single point with a search for lower electronic states, magnetic ones included. The values in HSE06-D3(BJ), rev-vdW-DF2, RPBE and ωB97M-V are such single points on r²SCAN+rVV10's structures, and not those methods' own minima or saddles. RPBE has no dispersion term, so can put a state that dispersion binds, as it does a large adsorbed molecule, far too high.", "search": "Paths were searched with the potential PET-MAD (PET-MAD-S 1.6, learned from r²SCAN without spin), with D3(BJ) added. From 1 choice of reacting atoms it relaxed 112 poses with the bonds half made, tried to climb from 16 of them to saddles, and drove the bonds from 10 other starts, and found 26 paths, repeats included. One of the lowest paths was then tried in DFT. Each saddle has a negative curvature in DFT, and was followed down on both sides. A lower path, or another reaction altogether, may exist. Any barrier between the gas and the path's start wasn't searched for in DFT.", "clusters": "A value “on a cluster” is the slab's in ωB97M-V, plus the named method's less ωB97M-V's on C4H14Si, which is cut from each structure around the reacting atoms, with H on its 9 cut bonds. A gas is its own cluster. Those runs are our DFT code's, all-electron and scalar-relativistic, with the functionals in x2c-TZVPPall with added diffuse functions, and with no counterpoise correction. CCSD(T) is on restricted Hartree–Fock orbitals, with a frozen core and frozen natural orbitals, in x2c-TZVPPall, and MP2 adds the step to x2c-QZVPPall with diffuse functions, without extrapolating. Whatever the cluster leaves out, such as most of a molecule's binding by dispersion, stays the hybrid's. As a test of the cut, the change from r²SCAN+rVV10 to ωB97M-V in the barrier differs by 0.06 eV between cluster and slab, or 2% of that value.", "zero_point_terms": "They are harmonic, from the vibrations of 10 atoms at and around the reacting bonds, with all the others held. Each is for r²SCAN+rVV10's own states, and needn't suit a method whose value is between others.", "warnings": "The optimiser's points go through the program's interface for dynamics, which can warn of a trajectory's energy whenever the search jumps to an unrelated structure. A real change of electronic state at a given structure shows against its single point, and is then listed as a doubt."}, "known_errors": ["This sort of step hasn't been checked against measurements. Where 17 of our saddles' energies from the gas were set against experiments, mostly for small molecules on silicon and metals, r²SCAN+rVV10 was off by 0.38 eV on average (70% of their mean size), and too low in 16. On the same structures the error was 0.30 eV (55%) in rev-vdW-DF2, 0.28 eV (51%) in RPBE.", "In 94 random steps of this kind, a second search with two to four times the tries found a path more than 0.1 eV lower, or one with no barrier, in 6, where barriers averaged 1.0 eV. Six slower ones hadn't ended, and neither search can find a mechanism that wasn't among its routes.", "On our structures, mostly of non-metals, VASP's single points repeated 133 of r²SCAN+rVV10's barriers to 0.008 eV on average (1% of their mean size), and 159 reaction energies to 0.012 eV (1%). A finer k-mesh moved such values by under 0.01 eV on average (under 1%), and by 0.17 eV at most.", "Energies are electronic ones, extrapolated to no smearing, with no zero-point, thermal or entropy terms and no spin–orbit coupling. They hold for this slab and coverage, and the slab's size wasn't varied for this case."], "reacting_bonds": {"site_and_mechanism": "the two bonds swap partners", "bonds_to_form": ["C121–Si5", "H122–H119"], "bonds_to_break": ["C121–H122", "Si5–H119"]}, "outcome": "One saddle was found on the path.", "values": [{"quantity": "barrier", "definition": "The energy of the saddle less that of the path's start.", "eV": {"r²SCAN+rVV10": 3.34, "CCSD(T) on a cluster": 3.71, "HSE06-D3(BJ)": 3.28, "rev-vdW-DF2": 3.3, "RPBE": 3.68, "ωB97M-V": 3.59}, "agreement": "The slab's 4 methods with dispersion span 0.31 eV, or 9% of r²SCAN+rVV10's value.", "zero_point_term_to_add_eV": {"r²SCAN+rVV10": -0.08}}, {"quantity": "saddle's energy from the gas", "definition": "The energy of the saddle less that of the reactants apart. It's negative where the saddle lies below the gas's level.", "eV": {"r²SCAN+rVV10": 3.26, "CCSD(T) on a cluster": 3.6, "HSE06-D3(BJ)": 3.16, "rev-vdW-DF2": 3.21, "RPBE": 3.71, "ωB97M-V": 3.48}, "agreement": "The slab's 4 methods with dispersion agree on the sign, and span 0.32 eV, or 10% of r²SCAN+rVV10's value. RPBE, without dispersion, has the same sign as r²SCAN+rVV10.", "zero_point_term_to_add_eV": {"r²SCAN+rVV10": -0.06}}, {"quantity": "reverse barrier", "definition": "The energy of the saddle less that of the path's end.", "eV": {"r²SCAN+rVV10": 3.11, "CCSD(T) on a cluster": 3.5, "HSE06-D3(BJ)": 3.05, "rev-vdW-DF2": 3.09, "RPBE": 3.19, "ωB97M-V": 3.39}, "agreement": "The slab's 4 methods with dispersion span 0.34 eV, or 11% of r²SCAN+rVV10's value.", "zero_point_term_to_add_eV": {"r²SCAN+rVV10": 0.07}}, {"quantity": "largest rise", "definition": "Each method's own largest rise from one state to a later one, between the reactants and the products, among the states that it calculated. In r²SCAN+rVV10 it's from the path's start to the saddle.", "eV": {"r²SCAN+rVV10": 3.34, "CCSD(T) on a cluster": 3.71, "HSE06-D3(BJ)": 3.28, "rev-vdW-DF2": 3.3, "RPBE": 3.71, "ωB97M-V": 3.59}, "agreement": "The slab's 4 methods with dispersion span 0.31 eV, or 9% of r²SCAN+rVV10's value.", "zero_point_term_to_add_eV": {"r²SCAN+rVV10": -0.08}}, {"quantity": "adsorption energy", "definition": "The energy of the path's start less that of the reactants apart. It's negative where the gas binds, before it reacts. Only places near the reacting sites were searched.", "eV": {"r²SCAN+rVV10": -0.08, "CCSD(T) on a cluster": -0.11, "HSE06-D3(BJ)": -0.12, "rev-vdW-DF2": -0.09, "RPBE": 0.03, "ωB97M-V": -0.11}, "agreement": "The slab's 4 methods with dispersion agree on the sign, and span 0.04 eV.", "zero_point_term_to_add_eV": {"r²SCAN+rVV10": 0.02}}, {"quantity": "reaction energy", "definition": "The energy of the products apart less that of the reactants apart. It's negative where the step releases energy. The surface after was relaxed from this path's end, and may not be in its lowest form.", "eV": {"r²SCAN+rVV10": 0.18, "CCSD(T) on a cluster": 0.14, "HSE06-D3(BJ)": 0.16, "rev-vdW-DF2": 0.16, "RPBE": 0.52, "ωB97M-V": 0.13}, "agreement": "The slab's 4 methods with dispersion agree on the sign, and span 0.05 eV, or 28% of r²SCAN+rVV10's value. RPBE, without dispersion, has the same sign as r²SCAN+rVV10.", "zero_point_term_to_add_eV": {"r²SCAN+rVV10": -0.17}}, {"quantity": "reaction energy before anything leaves", "definition": "The energy of the path's end less that of the reactants apart.", "eV": {"r²SCAN+rVV10": 0.15, "CCSD(T) on a cluster": 0.1, "HSE06-D3(BJ)": 0.11, "rev-vdW-DF2": 0.12, "RPBE": 0.52, "ωB97M-V": 0.09}, "agreement": "The slab's 4 methods with dispersion agree on the sign, and span 0.06 eV, or 40% of r²SCAN+rVV10's value. RPBE, without dispersion, has the same sign as r²SCAN+rVV10.", "zero_point_term_to_add_eV": {"r²SCAN+rVV10": -0.13}}, {"quantity": "desorption energy of what leaves", "definition": "The energy of the products apart less that of the path's end. It includes the surface's relaxation afterwards, and no barrier to it was searched for.", "eV": {"r²SCAN+rVV10": 0.03, "CCSD(T) on a cluster": 0.05, "HSE06-D3(BJ)": 0.05, "rev-vdW-DF2": 0.04, "RPBE": 0.0, "ωB97M-V": 0.04}, "agreement": "The slab's 4 methods with dispersion agree on the sign, and span 0.02 eV.", "zero_point_term_to_add_eV": {"r²SCAN+rVV10": -0.04}}], "rate_constants": {"about": "log₁₀ of rates in s⁻¹ over one saddle at one site, by harmonic transition-state theory. Each takes its method's energies, and r²SCAN+rVV10's quantum vibrations of the atoms that the zero-point terms cover, with those under 50 cm⁻¹ raised to that. The spread is that of the methods with dispersion. It isn't the whole error, since tunnelling, other paths, anharmonic motion and the other atoms' entropy are left out. None is given where a barrier is too low for the theory, or from a molecule that the method binds by under 3kT. They haven't been checked against measurements, and aren't rates of growth or etching.", "tables": [{"of": "From the gas over the saddle. It's for a free site and an ideal gas at 1 Torr, and holds while adsorbed molecules mostly desorb again. None is given where they would mostly fill the site.", "rates": [{"celsius": 1100, "log10_per_second": {"r²SCAN+rVV10": -8.5, "CCSD(T) on a cluster": -9.7, "HSE06-D3(BJ)": -8.1, "rev-vdW-DF2": -8.3, "RPBE": -10.2, "ωB97M-V": -9.3}, "spread_in_decades": 1.6}, {"celsius": 1350, "log10_per_second": {"r²SCAN+rVV10": -6.6, "CCSD(T) on a cluster": -7.6, "HSE06-D3(BJ)": -6.3, "rev-vdW-DF2": -6.4, "RPBE": -8.0, "ωB97M-V": -7.3}, "spread_in_decades": 1.3}, {"celsius": 1600, "log10_per_second": {"r²SCAN+rVV10": -5.1, "CCSD(T) on a cluster": -6.0, "HSE06-D3(BJ)": -4.9, "rev-vdW-DF2": -5.0, "RPBE": -6.3, "ωB97M-V": -5.7}, "spread_in_decades": 1.1}]}]}, "states": {"about": "All of these are r²SCAN+rVV10's, unless a key names another method. An atom's number is its place in the cell, and a bonded neighbour is any atom within about 1.3 times the sum of the covalent radii, which at a saddle can be a mere contact. Energies count from the surface before the step, with any arriving gas far away. An imaginary wavenumber is from DFT's curvature along a direction that the optimiser's model gave, so its size is a lower limit. Stiff vibrations are the harmonic ones above 1300 cm⁻¹, of the atoms around the reacting bonds alone. A slab's gap and edges are those of the whole thin slab at its k-points, surface states and underside included, so they aren't the material's own. Those points omit Γ, so they can overstate even the slab's gap, and serve only to compare states. Where a molecule has no bound empty level, its LUMO is a state of its box. The dipole is the whole cell's, and is positive where its positive end is on top.", "in_order": [{"state": "the surface before the step", "is": "a minimum", "lengths_Å": {"Si5–H119": 1.49}, "stiff_vibrations_per_cm": [2172], "bonded_neighbours_Å": {"Si5": "H119 1.49, C18 1.88, C19 1.88, C15 1.88", "H119": "Si5 1.49"}, "bader_charges_e": {"Si5": 2.86, "H119": -0.69}, "gap_eV": {"r²SCAN+rVV10": 3.15, "HSE06-D3(BJ)": 3.76}, "band_edges_from_the_vacuum_eV": {"r²SCAN+rVV10": {"highest_filled": -6.18, "lowest_empty": -3.02}, "HSE06-D3(BJ)": {"highest_filled": -6.55, "lowest_empty": -2.79}}, "dipole_e_Å": -0.99}, {"state": "the arriving gas", "is": "a molecule of CH₄", "lengths_Å": {"C121–H122": 1.09}, "bonded_neighbours_Å": {"C121": "H123 1.09, H125 1.09, H124 1.09, H122 1.09", "H122": "C121 1.09"}, "bader_charges_e": {"C121": 0.02, "H122": 0.0}, "homo_lumo_gap_eV": {"r²SCAN+rVV10": 9.74, "HSE06-D3(BJ)": 10.18}}, {"state": "the path's start", "is": "a minimum", "energy_eV": -0.08, "lengths_Å": {"C121–Si5": 5.0, "H122–H119": 2.78, "C121–H122": 1.09, "Si5–H119": 1.49}, "bonded_neighbours_Å": {"Si5": "H119 1.49, C19 1.88, C15 1.88, C18 1.88", "H119": "Si5 1.49", "C121": "H125 1.09, H124 1.09, H123 1.09, H122 1.09", "H122": "C121 1.09"}, "bader_charges_e": {"Si5": 2.86, "H119": -0.69, "C121": 0.01, "H122": -0.01, "sum over the atoms from the gas": -0.01}, "gap_eV": {"r²SCAN+rVV10": 3.15, "HSE06-D3(BJ)": 3.75}, "dipole_e_Å": -0.98}, {"state": "the saddle", "is": "a saddle", "energy_eV": 3.26, "lengths_Å": {"C121–Si5": 2.25, "H122–H119": 1.18, "C121–H122": 1.25, "Si5–H119": 1.94}, "angles_deg": {"H122–C121–Si5": 50, "H119–Si5–C121": 71, "C121–H122–H119": 176, "Si5–H119–H122": 63}, "imaginary_wavenumber_per_cm": 809, "stiff_vibrations_per_cm": [1326, 1402, 1440, 1472, 1714, 3018, 3114, 3184], "bonded_neighbours_Å": {"Si5": "H122 1.75, C18 1.85, C15 1.85, C19 1.91, C121 2.25", "H119": "none", "C121": "H123 1.09, H124 1.09, H125 1.10, H122 1.25, Si5 2.25", "H122": "C121 1.25, Si5 1.75"}, "bader_charges_e": {"Si5": 2.86, "H119": -0.55, "C121": -0.43, "H122": 0.08}, "gap_eV": {"r²SCAN+rVV10": 3.03, "HSE06-D3(BJ)": 3.59}, "dipole_e_Å": -0.72}, {"state": "the path's end", "is": "a minimum", "energy_eV": 0.15, "lengths_Å": {"C121–Si5": 1.87, "H122–H119": 0.74, "C121–H122": 3.69, "Si5–H119": 5.18}, "stiff_vibrations_per_cm": [1442, 1444, 3039, 3119, 3120, 4405], "bonded_neighbours_Å": {"Si5": "C121 1.87, C15 1.89, C18 1.89, C19 1.89", "H119": "H122 0.74", "C121": "H123 1.09, H124 1.09, H125 1.09, Si5 1.87", "H122": "H119 0.74"}, "bader_charges_e": {"Si5": 2.9, "H119": 0.0, "C121": -0.78, "H122": 0.0}, "gap_eV": {"r²SCAN+rVV10": 3.15, "HSE06-D3(BJ)": 3.76}, "dipole_e_Å": -0.89}, {"state": "the surface after the step", "is": "a minimum", "lengths_Å": {"C121–Si5": 1.87}, "stiff_vibrations_per_cm": [1443, 1446, 3040, 3117, 3118], "bonded_neighbours_Å": {"Si5": "C121 1.87, C15 1.89, C18 1.89, C19 1.89", "C121": "H124 1.09, H125 1.09, H123 1.09, Si5 1.87"}, "bader_charges_e": {"Si5": 2.9, "C121": -0.78}, "gap_eV": {"r²SCAN+rVV10": 3.15, "HSE06-D3(BJ)": 3.76}, "band_edges_from_the_vacuum_eV": {"r²SCAN+rVV10": {"highest_filled": -6.0, "lowest_empty": -2.84}, "HSE06-D3(BJ)": {"highest_filled": -6.38, "lowest_empty": -2.62}}, "dipole_e_Å": -0.89}, {"state": "the leaving gas", "is": "a molecule of H₂", "lengths_Å": {"H122–H119": 0.74}, "stiff_vibrations_per_cm": [4431], "bonded_neighbours_Å": {"H119": "H122 0.74", "H122": "H119 0.74"}, "bader_charges_e": {"H119": 0.0, "H122": 0.0}, "homo_lumo_gap_eV": {"r²SCAN+rVV10": 10.91, "HSE06-D3(BJ)": 11.49}}]}, "structures": {"about": "Positions in Å of the reacting groups and the atoms that hold them, with the vacuum along +z. The slab is periodic in its plane, so two bonded atoms may be printed a cell apart. The minima and saddles are r²SCAN+rVV10's.", "the path's start": "Si5 1.77 3.07 15.24; C15 0.89 1.54 14.62; C18 3.55 3.07 14.63; C19 0.89 4.61 14.62; H119 1.78 3.07 16.73; C121 0.76 5.48 19.50; H122 1.01 4.58 18.94; H123 1.58 6.19 19.44; H124 -0.14 5.93 19.08; H125 0.58 5.23 20.54", "the saddle": "Si5 1.82 3.00 15.23; C15 0.86 1.53 14.64; C18 3.57 3.10 14.64; C19 0.90 4.58 14.68; H119 2.65 1.56 16.24; C121 1.61 3.41 17.43; H122 2.13 2.43 16.85; H123 2.24 4.30 17.49; H124 0.55 3.65 17.37; H125 1.75 2.83 18.35", "the path's end": "Si5 1.78 3.07 15.29; C15 0.89 1.54 14.64; C18 3.55 3.08 14.64; C19 0.89 4.61 14.64; H119 3.50 0.12 19.18; C121 1.78 3.07 17.16; H122 3.17 0.65 19.57; H123 2.35 3.91 17.56; H124 0.77 3.15 17.56; H125 2.22 2.16 17.55"}, "run_times": ["relaxations with the learned potential PET-MAD and D3(BJ) (120 atoms): 16 s on 8 vCPUs (Intel Xeon).", "search for the step's paths with the learned potential PET-MAD and D3(BJ) (125 atoms): 2,671 s on 16 vCPUs (AMD EPYC).", "r²SCAN+rVV10 relaxation in our DFT code, with the learned potential PET-MAD choosing the steps, 3 runs (120 to 125 atoms): 47 to 64 s each on 16 vCPUs (AMD EPYC, Intel Xeon).", "r²SCAN+rVV10 single point in our DFT code, with a search for lower electronic states, 6 runs (120 to 125 atoms): 71 to 114 s each on 16 vCPUs (AMD EPYC, Intel Xeon).", "r²SCAN+rVV10 relaxation of a molecule in our DFT code, with the learned potential PET-MAD choosing the steps, 2 runs (2 to 5 atoms): 20 to 22 s each on 8 vCPUs (AMD EPYC, AMD EPYC 9755).", "r²SCAN+rVV10 single point of a molecule in our DFT code, with a search for lower electronic states, 2 runs (2 to 5 atoms): 26 to 30 s each on 8 vCPUs (AMD EPYC, AMD EPYC 9755).", "r²SCAN+rVV10 search for saddles and their ends in our DFT code, with the learned potential PET-MAD choosing the steps (125 atoms): 1,195 s on 16 vCPUs (Intel Xeon).", "rev-vdW-DF2 single point of a molecule in our DFT code, with a search for lower electronic states, 2 runs (2 to 5 atoms): 11 to 14 s each on 8 vCPUs (AMD EPYC, AMD EPYC 9755).", "RPBE single point of a molecule in our DFT code, with a search for lower electronic states, 2 runs (2 to 5 atoms): 8 to 9 s each on 8 vCPUs (AMD EPYC, AMD EPYC 9755).", "HSE06-D3(BJ) single point of a molecule in our DFT code, with a search for lower electronic states, 2 runs (2 to 5 atoms): 11 to 20 s each on 8 vCPUs (AMD EPYC, AMD EPYC 9755).", "ωB97M-V single point of a molecule in our DFT code, with a search for lower electronic states, 2 runs (2 to 5 atoms): 28 to 61 s each on 8 vCPUs (AMD EPYC, AMD EPYC 9755).", "rev-vdW-DF2 single point in our DFT code, with a search for lower electronic states (120 atoms): 43 s on 16 vCPUs (AMD EPYC).", "RPBE single point in our DFT code, with a search for lower electronic states (120 atoms): 46 s on 16 vCPUs (AMD EPYC).", "HSE06-D3(BJ) single point in our DFT code, with a search for lower electronic states (120 atoms): 17 s on one H200.", "ωB97M-V single point in our DFT code, with a search for lower electronic states (120 atoms): 32 s on one H200.", "rev-vdW-DF2 single points on 4 structures in our DFT code, with a search for lower electronic states (125 atoms): 190 s on 16 vCPUs (AMD EPYC).", "RPBE single points on 4 structures in our DFT code, with a search for lower electronic states (125 atoms): 352 s on 16 vCPUs (Intel Xeon).", "HSE06-D3(BJ) single points on 4 structures in our DFT code, with a search for lower electronic states (125 atoms): 2,374 s on 16 vCPUs (Intel Xeon).", "ωB97M-V single points on 4 structures in our DFT code, with a search for lower electronic states (125 atoms): 12,381 s on 16 vCPUs (Intel Xeon).", "r²SCAN+rVV10 force constants by finite differences in our DFT code, 5 runs (120 to 125 atoms): 217 to 875 s each on 16 vCPUs (AMD EPYC, AMD EPYC 9755, Intel Xeon).", "r²SCAN+rVV10 force constants by finite differences in our DFT code, 2 runs (2 to 5 atoms): 51 to 55 s each on 8 vCPUs (AMD EPYC, AMD EPYC 9755).", "single points of a molecule or a capped cluster in HSE06-D3(BJ), ωB97M-V, r²SCAN+rVV10, in a triple-zeta basis, in our DFT code, 7 runs (2 to 19 atoms): 4 to 12 s each on 8 vCPUs (AMD EPYC, AMD EPYC 9755, Intel Xeon).", "CCSD(T) of a molecule or a capped cluster in a triple-zeta basis, with MP2 in a quadruple-zeta one, in our DFT code, 7 runs (2 to 19 atoms): 4 to 120 s each on 8 vCPUs (AMD EPYC, AMD EPYC 9755, Intel Xeon)."]}